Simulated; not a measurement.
{"formula": "Na2Sr3ThS6", "space_group": "C2/m", "property": "effective masses", "method": {"name": "r²SCAN+rVV10 without spin–orbit coupling or phonons, as the bare bands' conductivity masses, averaged over each edge's carriers at 300 K", "program": "The DFT code and BoltzTraP2 26.3.1", "known_error": "We have no test on the bands of thorium, whose masses depend strongly on the functional."}, "notes": ["A carrier's mass is the harmonic mean over directions.", "The distance to the next band is the least at one k-point, among the states within 0.1 eV of the edge.", "In reality an actinide's 5f bands are much changed by spin–orbit coupling and by correlation, which are left out, so the figures for any edge that is made of them are only a rough guide.", "Coordinates of k are in the reciprocal axes of the conventional cell.", "The remaining notes are on the crystal's structure and ground state.", "The gap in r²SCAN+rVV10 is typically 20 to 30% too narrow, by our tests."], "structure": {"cell": {"a": 7.225, "b": 12.5, "c": 7.179, "beta": 109.43}, "sites": [["Na", "4g", 0, 0.1652, 0], ["Sr", "2c", 0, 0, 0.5], ["Sr", "4h", 0, 0.3281, 0.5], ["Th", "2b", 0, 0.5, 0], ["S", "4i", 0.2642, 0, 0.241], ["S", "8j", 0.2392, 0.3409, 0.2399]], "relaxed_in": "r²SCAN+rVV10", "starting_structure": "a calculated one from the Alexandria database"}, "values": {"electron_mass_mₑ": 0.57, "electron_masses_by_direction_mₑ": {"at 2° from [101]": 0.44, "along b": 0.46, "at 2° from [10−1]": 1.2}, "electron_density_of_states_mass_mₑ": 0.73, "effective_density_of_conduction_states_at_300_K_per_cm3": 1.6e+19, "conduction_bottom_at": "zone-boundary point k = (0, 1, 0)", "distance_to_the_next_conduction_band_eV": 0.59, "hole_mass_mₑ": 2.6, "hole_masses_by_direction_mₑ": {"along a": 1.8, "along b": 2.6, "normal to the ab plane": 4.4}, "hole_density_of_states_mass_mₑ": 3.1, "effective_density_of_valence_states_at_300_K_per_cm3": 1.4e+20, "valence_top_at": "Γ", "distance_to_the_next_valence_band_eV": 0.0}, "ground_state": {"method": "r²SCAN+rVV10", "program": "dft", "energy_above_hull_meV_per_atom": 14, "magnetic_order": "none"}, "run_times": {"this_property": ["r²SCAN+rVV10 single point with band energies, 6 runs (12 atoms, 36 k-points): from 10 s (bands at 320 k-points) to 24 s (bands at 289 k-points) on 16 vCPUs (Intel Xeon), summing to 84 s.", "BoltzTraP2, band interpolation and Boltzmann transport (12 atoms, 8 bands, 632 irreducible k-points): 40 s on 4 vCPUs (AMD EPYC).", "Together these used 25 vCPU-minutes."]}}